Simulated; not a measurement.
{"formula": "Hg3TeSe2", "space_group": "Cc", "property": "Seebeck coefficient against doping and temperature", "of": {"carriers": "electrons"}, "method": {"name": "Boltzmann equation at a constant relaxation time, on HSE06's bands with spin–orbit coupling, as our own script fitted them to its levels and r²SCAN's", "program": "The DFT code and BoltzTraP2 26.3.1", "known_error": "In our tests on five undoped semimetals at 300 K, it had the wrong sign in two, and missed the measured coefficients by 8 to 79 μV/K, while it gave another, Fe₂VAl, a false gap of about 1 eV. In later tests with the DFT code on ScAs and WSi₂, whose bands overlap by over 1 eV, it had the right signs, and missed their small coefficients by up to 7 μV/K. In our tests on 16 doped crystals with gaps under 1 eV in r²SCAN, it missed 66 measured coefficients by 20 μV/K in the median, and nine in ten by under 70."}, "notes": ["BoltzTraP2 interpolated the bands from 350 k-points that symmetry leaves distinct, and misses further points near the edges by about 1 meV.", "The undoped values hang on the gap, and the coefficient above all on the assumption that electrons and holes have the same relaxation time.", "Each mass is that of one parabolic band with as many electrons and the same conductivity or Seebeck coefficient. Those are of the electrons alone, and count the undoped crystal's own among them.", "The values without an axis are for grains of all orientations side by side. In so low a symmetry the axes are the conductivity's principal ones, which are found anew at each doping and temperature.", "While one sign of carrier conducts, the coefficient depends on how the relaxation time changes with energy, and not on its length. The second set of values has scattering in proportion to the density of states, which in doped crystals missed measurements by more, nearly always falling short, and sometimes had the wrong sign.", "Doping only moves the Fermi level in the static crystal's bands, which is crude at 10²¹ per cm³. Phonon drag and polarons are left out, and whether the crystal can be so doped or so heated isn't calculated."], "caution": "Some of these results are doubtful; see the notes after them.", "values": {"net_doping_per_cm3": [1e+18, 1e+19, 1e+20, 1e+21], "seebeck_coefficient_microvolt_per_K": {"300 K": [-85, -47, null, null], "600 K": [-68, -83, null, null], "900 K": [-59, -83, null, null]}, "seebeck_coefficient_with_scattering_by_density_of_states_microvolt_per_K": {"300 K": [-75, -12, null, null], "600 K": [-68, -33, null, null], "900 K": [-61, -44, null, null]}, "seebeck_coefficient_by_axis_microvolt_per_K": {"best conducting": {"300 K": [-76, -45, null, null], "600 K": [-59, -79, null, null], "900 K": [-50, -78, null, null]}, "second": {"300 K": [-88, -47, null, null], "600 K": [-71, -83, null, null], "900 K": [-61, -83, null, null]}, "third": {"300 K": [-93, -49, null, null], "600 K": [-74, -86, null, null], "900 K": [-65, -88, null, null]}}, "conductivity_over_relaxation_time_1e18_per_ohm_m_s": {"300 K": [0.71, 2.9, null, null], "600 K": [1.7, 2.9, null, null], "900 K": [2.9, 3.6, null, null]}, "conductivity_over_relaxation_time_by_axis_1e18_per_ohm_m_s": {"best conducting": {"300 K": [0.81, 3.0, null, null], "600 K": [1.8, 3.1, null, null], "900 K": [3.1, 3.8, null, null]}, "second": {"300 K": [0.69, 2.9, null, null], "600 K": [1.7, 2.9, null, null], "900 K": [2.9, 3.6, null, null]}, "third": {"300 K": [0.62, 2.7, null, null], "600 K": [1.6, 2.8, null, null], "900 K": [2.8, 3.5, null, null]}}, "undoped_seebeck_coefficient_microvolt_per_K": {"300 K": -68, "600 K": -60, "900 K": -54}, "undoped_seebeck_coefficient_with_scattering_by_density_of_states_microvolt_per_K": {"300 K": -92, "600 K": -72, "900 K": -63}, "undoped_seebeck_coefficient_by_axis_microvolt_per_K": {"best conducting": {"300 K": -57, "600 K": -51, "900 K": -45}, "second": {"300 K": -75, "600 K": -65, "900 K": -57}, "third": {"300 K": -76, "600 K": -67, "900 K": -61}}, "undoped_conductivity_over_relaxation_time_1e18_per_ohm_m_s": {"300 K": 0.58, "600 K": 1.6, "900 K": 2.9}, "undoped_conductivity_over_relaxation_time_by_axis_1e18_per_ohm_m_s": {"best conducting": {"300 K": 0.68, "600 K": 1.8, "900 K": 3.1}, "second": {"300 K": 0.57, "600 K": 1.6, "900 K": 2.8}, "third": {"300 K": 0.5, "600 K": 1.5, "900 K": 2.7}}, "undoped_carriers_of_each_sign_per_cm3": {"300 K": 1.3e+18, "600 K": 4.5e+18, "900 K": 9.6e+18}, "fermi_level_above_the_conduction_band_bottom_eV": {"300 K": [0.06, 0.21, null, null], "600 K": [0.11, 0.2, null, null], "900 K": [0.16, 0.22, null, null]}, "conductivity_mass_in_electron_masses": {"300 K": [0.073, 0.098, null, null], "600 K": [0.091, 0.1, null, null], "900 K": [0.11, 0.12, null, null]}, "seebeck_mass_in_electron_masses": {"300 K": [0.064, 0.073, null, null], "600 K": [0.072, 0.078, null, null], "900 K": [0.082, 0.086, null, null]}, "highest_power_factor_over_relaxation_time_1e10_W_per_m_K2_s": {"300 K": 0.75, "600 K": 2.2, "900 K": 4.3}, "doping_at_that_power_factor_per_cm3": {"300 K": 4e+18, "600 K": 2e+19, "900 K": 5e+19}, "seebeck_coefficient_at_that_power_factor_microvolt_per_K": {"300 K": -75, "600 K": -69, "900 K": -70}, "gap_of_these_bands_eV": 0.01}, "structure": {"cell": {"a": 7.675, "b": 13.309, "c": 7.677, "beta": 109.43}, "sites": [["Hg", "4a", 0, 0.0819, 0], ["Hg", "4a", 0.0135, 0.2422, 0.5057], ["Hg", "4a", 0.0156, 0.4063, 0.0232], ["Te", "4a", 0.3869, 0.0848, 0.1356], ["Se", "4a", 0.3833, 0.2556, 0.6355], ["Se", "4a", 0.3836, 0.4178, 0.1322]], "relaxed_in": "r²SCAN+rVV10", "starting_structure": "a calculated one from the Alexandria database"}, "ground_state": {"method": "r²SCAN+rVV10", "program": "dft", "energy_above_hull_meV_per_atom": 21, "magnetic_order": "none"}, "notes_on_the_results": {"notes": ["The bands are r²SCAN's, corrected by a fit to HSE06's own levels at 50 k-points. Near the edges the fit misses a point that is left out of it by about 16 meV, on average.", "The bands have next to no gap or overlap, against next to no gap or overlap in r²SCAN with spin–orbit coupling. A narrow gap or an overlap can change much with the method, and these results with it. HSE06 was made self-consistent on a thin k-mesh, which can widen a narrow gap by about 0.05 eV.", "Within 0.3 eV of their bottom, the conduction bands have minima at Γ (one valley).", "If the real crystal has a gap, even HSE06 may leave it too narrow or closed, since the structure was relaxed without one, which can move the bonds that set it.", "The undoped crystal's own electrons and holes change the coefficient by 10 μV/K or more up to 10¹⁸ per cm³ at 300 K, up to 10¹⁹ at 600 K and up to 10¹⁹ at 900 K, and the second set's often at heavier doping and lower temperature too. Those values hang on the gap, and on giving electrons and holes the same relaxation time.", "A null Seebeck coefficient at one doping is where the Fermi level would lie over 0.5 eV beyond the gap, which wasn't calculated.", "The highest power factor is sought among the dopings of 10¹⁷ to 10²¹ per cm³ that give the coefficient the carriers' own sign, and leave the Fermi level within 0.5 eV of the gap. At 300, 600 and 900 K its coefficient is under 100 μV/K in size, so the carriers' own conduction of heat would leave a poor thermoelectric.", "The remaining notes are on the crystal's structure and ground state.", "The ground state's bands, in r²SCAN+rVV10, touch or overlap only slightly, and that functional can close a real gap."]}, "run_times": {"this_property": ["r²SCAN single point (12 atoms, 3×3×3 k-mesh): 11 s on 4 vCPUs (Intel Xeon 6975P-C).", "r²SCAN single point (12 atoms, 294 k-points): 34 s on 16 vCPUs (AMD EPYC).", "r²SCAN single point with band energies, 3 runs (12 atoms, 5×5×5 k-mesh): from 15 s (bands at 6 k-points) to 49 s (bands at 186 k-points) on 16 vCPUs (AMD EPYC), summing to 79 s.", "r²SCAN+SOC single point with band energies, 10 runs (12 atoms, 160 k-points): from 73 s (bands at 12 k-points) to 2.1 min (bands at 62 k-points) on 16 vCPUs (AMD EPYC), summing to 16 min.", "Gaussian-process model of a hybrid's correction to the bands, 4 runs: 1 to 3 s each on 4 vCPUs (AMD EPYC), summing to 7 s.", "HSE06+SOC single point with band energies, 7 runs (12 atoms, 18 k-points, bands at 6 k-points, light settings): 2.0 to 8.6 min each on 32 vCPUs, summing to 24 min.", "BoltzTraP2, band interpolation and Boltzmann transport (12 atoms, 10 bands, 350 irreducible k-points): 15 s on 4 vCPUs (AMD EPYC).", "BoltzTraP2, band interpolation and search for valleys (12 atoms, 10 bands, 350 irreducible k-points): 11 s on 4 vCPUs (AMD EPYC).", "Together these used 18 vCPU-hours."]}}